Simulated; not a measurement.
{"material": "amorphous TiO₂", "defect": "Cl in place of O", "method": "These results are calculated by density functional theory, in the hybrid HSE06 unless a key names another functional. The film is modelled by 6 periodic cells, with no surface, which were chosen from 8 for a low energy and a wide gap. First the learned potential PET-MAD-S 1.6 quenched them from the melt at about 50 K/ps, with springs to keep hot anions from pairing. r²SCAN then aged each by keeping whichever of over 100 local disturbances lowered it, and r²SCAN+rVV10 relaxed it to zero stress. Plain r²SCAN then relaxed its atoms once more. Each site is a random O atom of a cell. The film only relaxes about the defect, and isn't melted or annealed with it, so an impurity that was there during growth may be bonded otherwise. Our plane-wave PAW DFT code relaxed each charge at fixed volume and spin, first in r²SCAN (500 eV) from distorted starts and from the neighbouring charges' structures, and then in HSE06 (450 eV) from the best of those, at Γ. Spin–orbit coupling and zero-point motion are left out. Charged cells have Kumagai and Oba's correction, and vertical levels that of Gake et al., both in our own code, with the film's dielectric constants from perturbation theory in r²SCAN, at Γ in one to three of its cells.", "known_error": "In our tests, mostly on vacancies, H and main-group guests in oxides and nitrides, a site's thermodynamic level in HSE06 moved by 0.05 eV in VASP at the same structures (root mean square), by 0.2 in a cell four times as large, and by 0.2 with 60% more starts, which moved a mean of six sites by 0.1. Most hardly moved, and a few by 1 eV or more. Those starts moved HSE06's vertical levels by 0.4 eV, and formation energies in both HSE06 and r²SCAN by 0.2, apart from two sites in Si₃N₄. Where we compared them, HSE06's gaps of such cells lay from about 1.5 eV under measured ones (SiO₂ and AlN) to about 1 over (Nb₂O₅), so whether a level near an edge is in a real film's gap isn't settled.", "check_against_measurements": "In HSE06, eleven vertical levels in amorphous oxides were 0.9 eV from measured absorption, photoemission and detrapping energies (root mean square), which misses our bar of 0.6, though an absorption also has the attraction that these leave out. The error in a change was 1.2 eV, against 2.1 for predicting none. HSE06's thermodynamic levels in two silicate glasses failed against redox potentials in melts: under 80% of pairs were in order, and changes were worse than predicting none. A melt compensates each charge and these cells don't, and the errors follow the defect's charge, by about 1 eV for each unit.", "definitions": "A level is the Fermi level at which two relaxed charges are equal in energy, whatever barrier lies between them. A vertical level keeps the atoms of its first charge, and has no attraction between electron and hole. Each method's edges are its own highest filled and lowest empty levels of the same cell with nothing added. They can be tail states, and they and the film's own traps can lie on the miscoordinated atoms that a fast quench leaves. U is the level at which a charge gains an electron less that at which it loses one. It is given only at sites where every carrier is on or beside the defect, so its mean needn't be the difference of the mean levels. A carrier counts as spread if under about half of it lies in a sphere of 15 atoms' volume. So small a cell can't hold a shallow, hydrogen-like state. A state with no unpaired electron is spin-restricted. Each method has its own state of each charge, which is the lowest that it found, except that one with a spread carrier has to be 0.7 eV lower to count, and one with a carrier trapped elsewhere 0.5 eV. Charges that weren't tried can be lower, as the film itself can trap further carriers. A bond is any contact within 0.45 Å of the covalent radii's sum that no third atom bridges at over 80°. Formation energies have the Fermi level at the method's own valence edge, and exchange atoms with Cl₂ molecules and O₂ molecules. They leave out what the glass itself gained, where undoing the defect shows a gain. An atom's spin or share is that in its Voronoi cell.", "charges_tried": ["+1", "0", "−1"], "site": "1 of 6", "place_angstrom": [5.24, 8.75, 7.02], "bonds_of_the_O_that_was_there_in_r2scan": "Ti at 1.91, Ti at 1.97, Ti at 2.14 Å", "the_host_cells_atoms_by_number_of_bonds_in_r2scan": {"O": {"2": 14, "3": 55, "4": 3}, "Ti": {"4": 1, "5": 11, "6": 22, "7": 2}}, "structure_before_relaxing_made_from_the_r2scan_host": {"lattice_angstrom": [[10.664, 0.099, 0.021], [0.099, 10.546, 0.112], [0.021, 0.118, 11.075]], "positions_angstrom": {"O1": [8.8, 3.4, 10.56], "O2": [9.72, 7.33, 10.16], "O3": [4.75, 6.49, 8.78], "O4": [3.1, 1.81, 10.62], "O5": [5.94, 9.86, 2.09], "O6": [5.13, 2.06, 8.07], "O7": [6.82, 10.5, 8.27], "O8": [3.29, 4.92, 2.75], "O9": [7.16, 10.32, 5.16], "O10": [10.29, 5.09, 1.02], "O11": [1.79, 2.48, 8.04], "O12": [2.86, 7.14, 7.31], "O13": [4.77, 0.85, 5.67], "O14": [10.26, 10.37, 5.11], "O15": [7.7, 7.9, 4.35], "O16": [4.46, 7.49, 2.28], "O17": [3.17, 9.18, 0.49], "O18": [6.52, 1.99, 11.0], "O19": [8.03, 10.03, 11.21], "O20": [10.56, 7.24, 7.83], "O21": [1.97, 7.42, 9.89], "O22": [2.68, 9.36, 2.98], "O23": [3.44, 0.05, 8.22], "O24": [3.84, 6.53, 4.94], "O25": [1.55, 10.35, 9.68], "O26": [4.18, 1.03, 3.21], "O27": [5.15, 9.0, 4.48], "O28": [8.65, 10.0, 3.05], "O29": [1.54, 6.83, 1.8], "O30": [9.84, 3.79, 7.91], "O31": [1.67, 1.27, 3.7], "O32": [7.6, 3.96, 4.65], "O33": [9.68, 2.14, 3.57], "O34": [9.09, 7.87, 1.73], "O35": [2.23, 4.7, 11.14], "O36": [9.08, 6.11, 3.54], "O37": [8.79, 5.57, 6.03], "O38": [9.51, 9.46, 8.94], "O39": [1.17, 9.17, 7.6], "O40": [0.3, 9.16, 2.86], "O41": [4.83, 3.27, 4.34], "O42": [8.1, 3.45, 1.87], "O43": [4.47, 4.78, 6.66], "O44": [0.3, 9.07, 0.34], "O45": [8.47, 1.62, 6.17], "O46": [6.2, 7.94, 11.08], "O47": [2.41, 3.32, 5.16], "O48": [3.74, 4.14, 9.2], "O49": [6.92, 1.63, 3.42], "O50": [5.19, 10.28, 10.47], "O51": [0.47, 2.68, 10.43], "O52": [5.61, 3.86, 1.54], "O53": [7.49, 5.64, 0.33], "O54": [6.21, 4.44, 9.73], "O55": [10.56, 7.53, 4.98], "O56": [2.18, 8.62, 5.2], "O57": [6.32, 6.72, 5.97], "O58": [9.71, 1.13, 1.04], "O59": [1.5, 4.92, 8.7], "O60": [6.12, 5.5, 3.34], "O61": [4.41, 6.05, 11.19], "O62": [0.78, 4.79, 3.56], "O63": [0.85, 3.05, 1.94], "O64": [8.29, 8.88, 6.92], "O65": [8.31, 1.38, 9.09], "O66": [10.45, 3.67, 5.52], "O67": [1.2, 5.61, 6.14], "O68": [10.38, 1.09, 7.86], "O69": [7.39, 6.85, 8.74], "O70": [2.15, 0.57, 5.9], "O71": [7.06, 3.81, 7.34], "Ti72": [9.82, 2.92, 1.1], "Ti73": [3.1, 5.91, 9.79], "Ti74": [6.64, 3.42, 3.13], "Ti75": [5.33, 3.8, 8.12], "Ti76": [3.32, 10.65, 10.24], "Ti77": [4.73, 5.55, 1.94], "Ti78": [8.93, 7.76, 8.34], "Ti79": [7.44, 5.97, 4.61], "Ti80": [0.98, 4.05, 7.27], "Ti81": [3.41, 1.68, 4.71], "Ti82": [3.72, 8.1, 3.95], "Ti83": [9.38, 8.11, 3.58], "Ti84": [5.81, 10.7, 3.7], "Ti85": [1.64, 8.59, 1.57], "Ti86": [0.62, 2.85, 3.87], "Ti87": [0.65, 8.61, 9.5], "Ti88": [4.6, 6.89, 6.95], "Ti89": [1.29, 10.05, 4.34], "Ti90": [9.83, 2.5, 9.2], "Ti91": [6.24, 6.41, 10.04], "Ti92": [1.54, 0.41, 7.6], "Ti93": [1.39, 4.95, 1.73], "Ti94": [1.28, 7.54, 6.52], "Ti95": [9.12, 6.42, 0.58], "Ti96": [3.77, 4.58, 4.9], "Ti97": [5.05, 0.29, 7.38], "Ti98": [10.35, 5.62, 4.93], "Ti99": [9.4, 9.91, 1.3], "Ti100": [5.06, 8.83, 0.93], "Ti101": [8.68, 0.77, 4.37], "Ti102": [2.23, 3.2, 9.84], "Ti103": [8.46, 3.6, 6.33], "Ti104": [6.75, 8.65, 5.86], "Ti105": [7.0, 3.58, 0.18], "Ti106": [6.84, 0.49, 10.09], "Ti107": [8.76, 10.77, 7.73], "Cl108": [5.24, 8.75, 7.02]}}, "gap_in_hse06_ev": 4.27, "gap_in_r2scan_ev": 3.01, "levels": [{"charges": "+1/0", "above_valence_edge_in_hse06_ev": 3.53, "below_conduction_edge_in_hse06_ev": 0.74, "above_valence_edge_in_r2scan_ev": 2.89, "notes_on_hse06": ["Here the spin changes on the atoms beside the Cl, and hardly on the Cl itself."]}, {"charges": "0/−1", "above_valence_edge_in_hse06_ev": 3.72, "below_conduction_edge_in_hse06_ev": 0.54, "above_valence_edge_in_r2scan_ev": 2.91, "notes_on_hse06": ["Here the spin changes on the atoms beside the Cl, and hardly on the Cl itself."]}], "vertical_levels": [{"from_charge": "0", "to_charge": "+1", "above_valence_edge_in_hse06_ev": 2.47, "below_conduction_edge_in_hse06_ev": 1.8}, {"from_charge": "−1", "to_charge": "0", "above_valence_edge_in_hse06_ev": 2.83, "below_conduction_edge_in_hse06_ev": 1.44}], "u_by_charge_in_hse06_ev": {"0": 0.19}, "states_in_hse06": [{"charge": "+1", "unpaired_electrons": 0, "lowest_of_the_charges_tried_at_fermi_levels": "below 3.53 eV", "formation_energy_in_hse06_ev": -1.33, "formation_energy_in_r2scan_ev": -0.57, "correction_included_in_hse06_ev": 0.15, "bonds_of_the_added_Cl": "Ti at 2.44, Ti at 2.51, Ti at 2.59 Å", "unpaired_electrons_tried_in_either_method": [0], "starts": {"HSE06": 1, "r²SCAN": 6}, "largest_force_ev_per_angstrom": 0.031, "relaxed_positions_of_atoms_that_moved_over_0.15_angstrom": {"O3": [4.92, 6.13, 8.52], "O4": [3.03, 1.93, 10.76], "O6": [5.33, 2.22, 8.62], "O11": [1.6, 2.59, 8.05], "O12": [2.85, 6.81, 7.52], "O13": [4.69, 1.37, 6.06], "O18": [6.65, 2.0, 11.13], "O20": [10.47, 7.22, 7.63], "O23": [3.36, 0.45, 8.34], "O24": [3.76, 6.42, 4.86], "O26": [4.19, 0.85, 3.49], "O31": [1.55, 1.13, 3.75], "O39": [1.3, 9.07, 7.71], "O41": [4.94, 3.4, 4.07], "O43": [4.44, 4.59, 6.47], "O46": [6.08, 8.01, 10.88], "O47": [2.44, 3.18, 4.91], "O48": [3.63, 4.14, 9.09], "O60": [6.22, 5.63, 3.19], "O70": [2.15, 0.41, 5.94], "Ti73": [2.99, 5.99, 9.31], "Ti75": [5.36, 3.96, 8.24], "Ti76": [3.28, 10.82, 10.33], "Ti77": [4.76, 5.58, 1.71], "Ti80": [0.82, 4.07, 7.31], "Ti81": [3.26, 1.5, 4.88], "Ti84": [5.89, 10.64, 3.58], "Ti88": [4.56, 6.36, 6.65], "Ti96": [3.7, 4.48, 4.5], "Ti97": [5.06, 0.74, 7.65], "Ti102": [2.18, 3.32, 9.94], "Cl108": [4.94, 8.82, 7.36]}}, {"charge": "0", "unpaired_electrons": 1, "carriers": "on or beside the defect", "lowest_of_the_charges_tried_at_fermi_levels": "above 3.53 eV and below 3.72 eV", "formation_energy_in_hse06_ev": 2.2, "formation_energy_in_r2scan_ev": 2.32, "bonds_of_the_added_Cl": "Ti at 2.45, Ti at 2.49, Ti at 2.53 Å", "atoms_with_most_spin": [{"atom": "Ti88", "spin": 0.79, "from_the_added_atom_angstrom": 2.5, "bonds": "O at 1.92, O at 1.96, O at 2.00, O at 2.00, O at 2.05, Cl at 2.49 Å"}], "unpaired_electrons_tried_in_either_method": [1], "starts": {"HSE06": 2, "r²SCAN": 7}, "largest_force_ev_per_angstrom": 0.012, "relaxed_positions_of_atoms_that_moved_over_0.15_angstrom": {"O3": [4.9, 6.14, 8.6], "O4": [3.04, 1.92, 10.76], "O6": [5.28, 2.28, 8.52], "O7": [6.83, 10.67, 8.32], "O8": [3.29, 4.9, 2.58], "O11": [1.61, 2.58, 8.06], "O12": [2.83, 6.81, 7.6], "O13": [4.68, 1.29, 6.0], "O18": [6.63, 2.0, 11.1], "O20": [10.46, 7.2, 7.63], "O22": [2.65, 9.25, 3.08], "O23": [3.37, 0.44, 8.34], "O24": [3.75, 6.38, 4.78], "O26": [4.16, 0.87, 3.44], "O31": [1.52, 1.09, 3.76], "O39": [1.29, 9.07, 7.75], "O41": [4.97, 3.41, 4.07], "O43": [4.38, 4.53, 6.48], "O46": [6.08, 7.99, 10.94], "O47": [2.43, 3.14, 4.9], "O56": [2.23, 8.47, 5.31], "O59": [1.38, 4.99, 8.78], "O60": [6.24, 5.63, 3.18], "O70": [2.13, 0.39, 5.95], "Ti73": [3.05, 5.97, 9.42], "Ti75": [5.33, 4.04, 8.18], "Ti76": [3.3, 10.81, 10.34], "Ti77": [4.73, 5.57, 1.76], "Ti80": [0.83, 4.08, 7.34], "Ti81": [3.22, 1.46, 4.86], "Ti88": [4.56, 6.48, 6.66], "Ti89": [1.22, 9.9, 4.44], "Ti92": [1.49, 0.33, 7.73], "Ti94": [1.36, 7.41, 6.63], "Ti96": [3.75, 4.46, 4.67], "Ti97": [5.05, 0.77, 7.63], "Cl108": [4.99, 8.81, 7.4]}}, {"charge": "−1", "unpaired_electrons": 2, "carriers": "on or beside the defect", "lowest_of_the_charges_tried_at_fermi_levels": "above 3.72 eV", "formation_energy_in_hse06_ev": 5.92, "formation_energy_in_r2scan_ev": 5.23, "correction_included_in_hse06_ev": -0.11, "bonds_of_the_added_Cl": "Ti at 2.45, Ti at 2.50, Ti at 2.52 Å", "atoms_with_most_spin": [{"atom": "Ti104", "spin": 0.82, "from_the_added_atom_angstrom": 2.5, "bonds": "O at 1.91, O at 1.95, O at 2.00, O at 2.02, O at 2.08, Cl at 2.45 Å"}, {"atom": "Ti88", "spin": 0.79, "from_the_added_atom_angstrom": 2.5, "bonds": "O at 1.91, O at 1.97, O at 2.00, O at 2.01, O at 2.05, Cl at 2.50 Å"}], "other_minima": [{"uncorrected_energy_over_this_in_hse06_ev": -0.2, "unpaired_electrons": 2, "carriers": "some trapped elsewhere in the film"}, {"uncorrected_energy_over_this_in_hse06_ev": 0.27, "unpaired_electrons": 2}, {"uncorrected_energy_over_this_in_hse06_ev": 0.66, "unpaired_electrons": 0, "carriers": "some trapped elsewhere in the film"}], "unpaired_electrons_tried_in_either_method": [0, 2], "starts": {"HSE06": 4, "r²SCAN": 14}, "largest_force_ev_per_angstrom": 0.04, "relaxed_positions_of_atoms_that_moved_over_0.15_angstrom": {"O3": [4.91, 6.13, 8.6], "O4": [3.04, 1.92, 10.78], "O6": [5.31, 2.27, 8.53], "O8": [3.31, 4.9, 2.57], "O11": [1.61, 2.57, 8.05], "O12": [2.82, 6.79, 7.6], "O13": [4.67, 1.3, 6.01], "O15": [7.84, 7.9, 4.41], "O18": [6.64, 2.01, 11.09], "O20": [10.49, 7.21, 7.67], "O23": [3.37, 0.48, 8.35], "O24": [3.75, 6.37, 4.78], "O26": [4.17, 0.9, 3.45], "O31": [1.52, 1.08, 3.76], "O39": [1.31, 9.06, 7.75], "O41": [5.0, 3.45, 4.07], "O43": [4.37, 4.52, 6.49], "O46": [6.08, 7.99, 10.95], "O47": [2.44, 3.13, 4.9], "O56": [2.22, 8.47, 5.31], "O59": [1.38, 4.97, 8.79], "O60": [6.27, 5.65, 3.17], "O70": [2.12, 0.38, 5.96], "O71": [6.98, 3.87, 7.21], "Ti73": [3.05, 5.96, 9.41], "Ti75": [5.34, 4.03, 8.17], "Ti76": [3.3, 10.81, 10.35], "Ti77": [4.74, 5.58, 1.75], "Ti80": [0.83, 4.07, 7.34], "Ti81": [3.22, 1.45, 4.86], "Ti88": [4.56, 6.47, 6.65], "Ti89": [1.22, 9.89, 4.43], "Ti92": [1.5, 0.33, 7.73], "Ti94": [1.36, 7.4, 6.63], "Ti96": [3.75, 4.47, 4.67], "Ti97": [5.06, 0.76, 7.63], "Cl108": [4.9, 8.81, 7.44]}}]}